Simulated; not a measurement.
{"formula": "HfZrZn2Ga2", "space_group": "P-3m1", "property": "optical response and colour of a metal", "method": {"name": "r²SCAN", "program": "dft", "known_error": "In our tests on 21 metals, its reflectance near 633 nm missed the measured one by 4 percentage points in the median, but by 19 to 28 in copper, TiN and AuAl₂, and in an earlier test by 38 in VN."}, "notes": ["The spectrum is that of independent particles, without local fields or spin–orbit coupling. The free electrons' damping isn't calculated, but taken as 0.1 eV. The transitions between bands are smeared by 0.1 eV, and their lifetimes, which would smooth peaks and dips, are left out.", "A reflectance is a flat surface's at normal incidence, and the colour is that of its mirror reflection in daylight. They and ε are means over polarisations. The film is free-standing and has that mean ε, and the sunlight is AM1.5G. The sphere is far smaller than the wavelength, and a value for a range is a mean over photon energy.", "The lowest plasmon is taken as the first energy at which ε₁ rises through zero with an ε₂ under 2, or under 5 if that zero is sharp. The strongest peak of energy loss can lie far higher. Over 8 eV ε₁ often grazes zero, so the plasmon can be many eV wide, and another zero could have counted. Its energy hasn't been tested against measurement."], "values": {"unscreened_plasma_energy_of_free_electrons_eV": 4.1, "least_unscreened_plasma_energy_over_polarisations_eV": 3.16, "polarisation_of_plasmon_and_onset": "along c", "lowest_plasmon_eV": 16.15, "interband_onset_eV": null, "reflectance_percent": {"450 nm": 45, "550 nm": 48, "633 nm": 51, "650 nm": 52}, "permittivity_at_633_nm": {"ε1": 4.2, "ε2": 21}, "interband_ε2": {"0.5 eV": 15, "0.75 eV": 18, "1 eV": 23, "1.25 eV": 24, "1.5 eV": 24, "2 eV": 20, "3 eV": 15, "5 eV": 14}, "colour_CIELAB": {"L*": 75, "a*": 2, "b*": 4, "C*": 4}, "sunlight_absorbed_by_an_opaque_piece_percent": 48, "daylight_through_a_10_nm_film_percent": 26, "width_of_hyperbolic_range_eV": 0.0, "absorption_of_a_small_sphere_in_water_um2_per_um3": {"400 to 700 nm": 12, "700 to 1350 nm": 4.8}, "mean_interband_ε2_from_800_to_2500_nm": 21}, "structure": {"cell": {"a": 4.253, "c": 6.442}, "sites": [["Hf", "1a", 0, 0, 0], ["Zr", "1b", 0, 0, 0.5], ["Zn", "2d", "1/3", "2/3", 0.2438], ["Ga", "2d", "1/3", "2/3", 0.7538]], "relaxed_in": "r²SCAN", "starting_structure": "a calculated one from the Open Quantum Materials Database"}, "ground_state": {"method": "r²SCAN", "program": "dft", "energy_above_hull_meV_per_atom": 13, "magnetic_order": "none"}, "notes_on_the_results": {"notes": ["The free electrons' plasma energy is 4.10 eV (3.2 across c and 5.5 along c). The plasmon is given for light polarised along c, where the crystal conducts best. That polarisation's ε₁ first rises through zero at 0.97 eV, but with an ε₂ of 19 that is too damped to count as a plasmon. The lowest zero that is sharp, or has little loss, is the plasmon at 16.15 eV.", "Up to 8 eV, the mean ε₂ of the transitions between bands has local peaks of 24 at 1.2 eV and 19 at 4.1 eV. For light polarised along c, the ε₂ of the transitions between bands is already over 1 at 0.3 eV, the lowest energy that is looked at, so no onset is given. A clear window, in which it stays under 1 just above the plasmon, is looked for only where the plasmon lies under 5 eV.", "At 633 nm, by axis, ε is 6.9 + 19i across c and −1.3 + 24i along c. Depending on the polarisation, it reflects 48% across c and 58% along c, a contrast of 9 points by the unrounded values.", "The absorption of a small sphere of it in water has no strong, clear peak between 0.5 and 5 eV, but rises to 40 μm² per μm³ by 5 eV. The sphere's plasmon needs ε₁ near −3.5 and a small ε₂.", "From 1.91 eV to 2.48 eV, ε₁ is negative for one polarisation and positive for another, and that is the widest of several such stretches. But to count as hyperbolic it has to be larger in size than ε₂ in both, and no such range is 0.05 eV wide. Within that stretch it comes nearest at 2.16 eV, where ε is 6.4 + 18i across c and −2.5 + 19i along c."]}, "run_times": {"this_property": ["r²SCAN single point with independent-particle optics (6 atoms, 700 k-points, 86 bands, k·p interpolation between the k-points): 56 s on 4 vCPUs (Intel Xeon)."]}}